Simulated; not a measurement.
{"formula": "BAsO4", "space_group": "I-4", "property": "point defect", "of": {"defect": "Be on B's site"}, "method": {"name": "r²SCAN supercell at one k-point, searched from several starting structures in PBEsol, corrected for its size, and set against HSE06's band edges", "program": "VASP 6.6.1, with our DFT code for the band edges and the permittivity, and pydefect 0.10.1 for the correction", "known_error": "Twenty-four acceptors' levels were 0.26 eV from measured ones on average, and mostly too deep; formation energies were 0.5 eV off for Schottky and Frenkel pairs, nearly all in halides, and a like calculation of neutral oxygen vacancies was 0.8 eV off."}, "notes": ["Charges from +3 to −1 were calculated, in a supercell of 78 atoms whose images lie 10.0 Å apart. There, at one mean-value k-point, away from Γ, VASP relaxed 18 defect structures with PBEsol, and then, with r²SCAN, the best at each charge that the defect held. A relaxation stops, often at its first step in the second functional, once it is predicted to gain under 4 meV more in the first or 8 meV in the second, and that gain is counted. One that runs out of steps may have up to 50 meV left. The size correction (after Kumagai and Oba) uses a static permittivity of 5.1 to 6.0 by axis.", "Each charge's spin was chosen at a k-point that splits degenerate levels, and in PBEsol unless another came close there, so a higher one may be the true one. Only the nearest neighbours are listed, so longer bonds may be left out. HSE06 often makes so wide a gap too narrow, by a few tenths of an eV or, in the widest, by over 2 eV, so levels may lie further from one edge or both than is given, and one just inside the true gap may be missed. The edges' error also passes into the formation energies of charged states, and of those with a shallow or localised carrier.", "The remaining notes are on the crystal's structure and ground state.", "The gap in r²SCAN is typically 20 to 30% too narrow, by our tests."], "caution": "Some of these results are doubtful; see the notes after them.", "structure": {"cell": {"a": 4.486, "c": 6.813}, "sites": [["B", "2a", 0, 0, 0], ["As", "2c", 0, 0.5, 0.25], ["O", "8g", 0.1579, 0.2246, 0.1175]], "relaxed_in": "r²SCAN", "starting_structure": "a measured one from the Crystallography Open Database"}, "values": {"host_band_gap_eV": 6.86, "stable_charges": [0, -1], "further_charges_may_be_stable": true, "transition_levels": [{"charges": "0/-1", "above_valence_band_eV": 1.64, "below_conduction_band_eV": 5.22}], "formation_energy_with_fermi_level_at_valence_band_top_eV": {"0": 2.35, "-1": 3.98}, "formation_energy_with_fermi_level_in_mid_gap_eV": 0.55, "growth_for_these_energies": {"favours_the_defect": "most", "chemical_potentials_from_elements_at_0_K_eV": {"Be": -5.09, "B": -5.04}, "in_equilibrium_with": ["O₂ gas at 1000 K and 1 bar", "solid AsO₂ from the Materials Project", "solid Be₃(AsO₄)₂ (structure by analogy)"]}, "unpaired_electrons": {"0": 1, "-1": 0}, "capture_of_a_carrier": {"charge_before": 0, "captures": "electron", "zero_phonon_line_eV": 5.22, "relaxation_energy_eV": 1.31, "mean_phonon_energy_meV": 83, "huang_rhys_factor": 15.8, "classical_barrier_to_nonradiative_capture_eV": 2.91, "emission_peak_if_radiative_eV": 3.91, "emission_width_at_300_K_eV": 0.81}}, "ground_state": {"method": "r²SCAN", "program": "our DFT code", "energy_above_hull_meV_per_atom": 0, "magnetic_order": "none"}, "notes_on_the_results": {"notes": ["Aligned by the mean electrostatic potential, HSE06's valence-band top lies 0.86 eV below r²SCAN's, and its conduction-band bottom 0.50 eV above r²SCAN's, whose gap is 5.50 eV with the supercell's settings. Unless it is said below, a deep level stays put while those edges move, so its depth changes by that edge's shift.", "At a charge of −1, it has 4 O at 1.61 Å, where B had 4 O at 1.47 Å. At a charge of 0, with one unpaired electron and 84% of the atoms' spin on two O, it has 4 O at 1.56 to 1.63 Å, where B had 4 O at 1.47 Å. At a charge of +1, with two unpaired electrons and 78% of the atoms' spin on four O, it has 4 O at 1.59 Å, where B had 4 O at 1.47 Å.", "At a charge of 0 the defect can capture an electron from the conduction-band bottom, which frees 5.22 eV. The atoms then move, by 2.3 amu^½ Å in mass-weighted distance, and give 1.31 eV to phonons, so the emission peaks at 3.91 eV. Of that relaxation, 0.34 eV is the correction for the cell's size, mostly for the ions' polarisation beyond it. The motion and its forces are only those within the cell. By the forces that set off that motion, the phonons' mean energy is 83 meV, and so the Huang–Rhys factor is 16. That makes the band 0.78 eV wide at half its height in the cold, and 0.81 eV at 300 K. The two states' parabolas cross 2.9 eV up, which is the classical barrier to capture without light. Any error in HSE06's gap passes into these energies. Stiff modes rule the phonons' mean energy, so the Huang–Rhys factor is a lower bound. The electron is taken from its band's edge, though by this method it first traps itself in this crystal, by 1.21 eV, which would lower the zero-phonon line by as much. In our tests in GaN, this method's emission peaks were 0.15 to 0.9 eV too low.", "At a charge of +1, but for the move of the valence-band top to HSE06's, holes are bound hardly more deeply than in the perfect crystal, if at all, and may lie on the host. So that charge isn't counted. Whether a charge more positive than 0 is stable isn't known, since that turns on an energy that this method can't give.", "These numbers aren't settled, and are only for information. With the Fermi level at the valence-band top, the formation energy came out at 5.63 eV at a charge of +3, 3.24 eV at +2 and 1.65 eV at +1. Counted from the valence-band top, the runs put the level (+1/0) at 0.70 eV.", "O₂ is taken as no richer than at 1000 K and 1 bar, and all else is at 0 K. With the Fermi level less than 2.88 eV below the conduction-band bottom its energy is below zero, so it would form until it had pushed the Fermi level back.", "The remaining notes are on the crystal's structure and ground state.", "An estimate puts this formula's other structure higher. It rests on a stored DFT result in our DFT code's r²SCAN+rVV10, shifted by a fit to the scale of our DFT code's r²SCAN. Only the shift depends on a structure that a learned potential relaxed."]}, "run_times": {"this_property": ["Our DFT code, r²SCAN single point (6 atoms, 5×5×5 k-mesh): 4 s on 4 vCPUs (Intel Xeon 6975P-C).", "Our DFT code, HSE06 single point with band energies (6 atoms, 75 k-points, bands at 2 k-points): 12 s on 16 vCPUs (Intel Xeon).", "Our DFT code, r²SCAN single point with band energies (6 atoms, 7×7×7 k-mesh, bands at 4 k-points): 6 s on 4 vCPUs (Intel Xeon).", "Our DFT code, r²SCAN DFPT Γ-point phonons, permittivity and Born charges with their ground state (6 atoms, 5×5×5 k-mesh, further k-points of its own for the field's response): 17 s on 4 vCPUs (AMD EPYC).", "pydefect, finite-size charge corrections, 22 runs: 2 to 3 s each on 4 vCPUs (AMD EPYC), summing to 52 s.", "Its runs, timed or not, include those on the perfect crystal, and any on an element, but not those behind its hull of competing phases."]}}